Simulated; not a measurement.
{"formula": "Rb4PaNp3Te8", "space_group": "R-3m", "property": "plasma frequency and Fermi velocity", "method": {"name": "r²SCAN+rVV10", "program": "The DFT code and BoltzTraP2 26.3.1", "known_error": "In our tests on 28 metals, its plasma frequencies missed the measured ones by 13% in the median and were mostly too high, most of all in the magnets Fe and FeSn, at 1.7 and 2.6 times the measured."}, "notes": ["BoltzTraP2 interpolated the bands from 111 irreducible k-points. The sums over the Fermi surface are at 300 K, without spin–orbit coupling. The plasma frequency is Drude's, unscreened. All electrons are taken to have one mean free path λ, which isn't calculated. Correlations that make electrons heavier are left out.", "In reality an actinide's 5f bands are much changed by spin–orbit coupling and by correlation, which are left out, so these figures are only a rough guide wherever those bands reach the Fermi level.", "These are the figures of the magnetic order that is given, and can change much with that order.", "The remaining notes are on the crystal's structure and ground state.", "Few compounds of Pa have been made, so a missing competing phase is likelier than usual.", "A partly filled 5f shell has several states in r²SCAN, and a calculation can end in one that is up to 0.1 eV per atom above the lowest, with another gap and another ranking of the magnetic orders. In our tests, r²SCAN's volumes for metals with moments on uranium, plutonium or americium ran from 6% too small to 15% too large.", "The ground state's moments on protactinium and neptunium are the spins alone, without the orbital moments that spin–orbit coupling brings. The real moments on protactinium and neptunium, and their order, may be quite different, and in many such metals they vanish.", "r²SCAN+rVV10 can give a metal moments that are too large, or that the real one lacks, and can choose the wrong order."], "caution": "The crystal's structure or ground state is in some doubt; see the notes after the results.", "structure": {"cell": {"a": 9.136, "c": 25.44}, "sites": [["Rb", "3a", 0, 0, 0], ["Rb", "9e", 0.5, 0, 0], ["Pa", "3b", 0, 0, 0.5], ["Np", "9d", 0.5, 0, 0.5], ["Te", "6c", 0, 0, 0.2361], ["Te", "18h", 0.1651, 0.8349, 0.5691]], "relaxed_in": "r²SCAN+rVV10", "starting_structure": "a calculated one from the Alexandria database"}, "values": {"plasma_frequency_eV": 0.64, "rms_fermi_velocity_1e5_m_per_s": 1.7, "resistivity_times_mean_free_path_1e-16_ohm_m2": 218, "lowest_plasma_frequency_eV": 0.54, "highest_plasma_frequency_eV": 0.69, "resistivity_times_mean_free_path_along_best_axis_1e-16_ohm_m2": 191, "resistivity_times_mean_free_path_along_worst_axis_1e-16_ohm_m2": 306, "spin_polarisation_of_current_percent": 100}, "ground_state": {"method": "r²SCAN+rVV10", "program": "dft", "energy_above_hull_meV_per_atom": 9, "magnetic_order": "ferromagnetic", "kind_of_order_is_decided_in_this_method": false}, "notes_on_the_results": {"notes": ["The plasma frequency is 0.69 eV in the ab plane and 0.54 along c, with a root mean square of 0.64.", "The resistivity times λ is 191 × 10⁻¹⁶ Ω m² in the ab plane and 306 along c, with a harmonic mean of 218.", "The mean plasma frequency is 0.64 eV for the majority spin and 0.00 eV for the minority spin, which add in squares. In these sums the two spins have 0.21 and 0.00 states per eV and atom. With one relaxation time, the current's spin polarisation is 100%, in favour of the majority spin.", "The remaining notes are on the crystal's structure and ground state.", "The magnetic order is undecided, since the lowest states are too close to rank with confidence.", "The ground state's Fermi level lies about 0.3 eV above a gap of about 0.8 eV, with 2 electrons between them for every 16 atoms. DFT can miss strong correlation in the 5f bands of protactinium and neptunium, so the real states at the Fermi level may be quite different.", "Spin–orbit coupling takes the ground state's density of states at the Fermi level from 0.24 to 0.38 per eV per atom."]}, "run_times": {"this_property": ["r²SCAN+rVV10 single point with band energies, 4 runs (16 atoms, 8×8×8 k-mesh, spin-polarised): from 3.8 min to 8.0 min (both of those: bands at 320 k-points) on 32 vCPUs, summing to 25 min.", "r²SCAN+rVV10 single point with band energies (16 atoms, 8×8×8 k-mesh, bands at 49 k-points, spin-polarised): 6.2 min on 16 vCPUs (AMD EPYC).", "BoltzTraP2, band interpolation and Boltzmann transport, 3 runs (16 atoms, 12 bands): from 3 s (19 irreducible k-points) to 4 s (111 irreducible k-points) on 4 vCPUs (AMD EPYC), summing to 10 s.", "Together these used 15 vCPU-hours."]}}